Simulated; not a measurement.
{"formula": "Ca2MnScO6", "space_group": "P2_1/c", "property": "electric field gradients and quadrupole couplings", "method": {"name": "r²SCAN+U (U = 1.7 eV on Mn)", "program": "dft", "known_error": "In our tests on 74 crystals, none a known magnet or with a U, 83 quadrupole couplings lay typically 10% from the measured ones, but small ones can be far off, and in four salts with nearly degenerate d orbitals Fe's Mössbauer splittings were mostly 1.6 to 3 times too large."}, "notes": ["The gradients are for atoms at rest. Vzz is the tensor's principal value of largest size. A coupling is the size of eQVzz/h, for the isotope's tabulated quadrupole moment Q (Stone, IAEA, INDC(NDS)-0833, 2021). A site's number counts its element's sites in the structure's order.", "The gradients are those of the magnetic state, whose order, uneven filling of the orbitals or slight distortion can give a site a gradient or an asymmetry that the structure's symmetry forbids. Where it makes a site's atoms differ, the largest is given. An NQR line leaves out the hyperfine field of that order, which would split it.", "The remaining notes are on the crystal's structure and ground state.", "r²SCAN+U can choose the wrong magnetic order, or give one to a crystal that really has none."], "caution": "Some of these results are doubtful; see the notes after them.", "values": {"sites": {"Ca": {"Vzz_1e21_V_per_m2": -1.81, "asymmetry": 0.05, "isotope": "43Ca", "quadrupole_coupling_size_MHz": 1.78, "highest_NQR_line_MHz": 0.382}, "Mn": {"Vzz_1e21_V_per_m2": -0.9, "asymmetry": 0.4, "isotope": "55Mn", "quadrupole_coupling_size_MHz": 7.18, "highest_NQR_line_MHz": 2.09}, "Sc": {"Vzz_1e21_V_per_m2": -0.57, "asymmetry": 0.92, "Vzz_axis": "at 24° to its shortest bond (to O)", "isotope": "45Sc", "quadrupole_coupling_size_MHz": 3.01, "highest_NQR_line_MHz": 0.587}, "O1": {"Vzz_1e21_V_per_m2": 5.66, "asymmetry": 0.56, "isotope": "17O", "quadrupole_coupling_size_MHz": 3.51, "highest_NQR_line_MHz": 0.997}, "O2": {"Vzz_1e21_V_per_m2": 5.08, "asymmetry": 0.8, "isotope": "17O", "quadrupole_coupling_size_MHz": 3.14, "highest_NQR_line_MHz": 0.859}, "O3": {"Vzz_1e21_V_per_m2": -5.94, "asymmetry": 0.68, "isotope": "17O", "quadrupole_coupling_size_MHz": 3.68, "highest_NQR_line_MHz": 1.03}}}, "structure": {"cell": {"a": 5.404, "b": 5.523, "c": 9.329, "beta": 125.16}, "sites": [["Ca", "4e", 0.2355, 0.0486, 0.7497], ["Mn", "2a", 0, 0, 0], ["Sc", "2d", 0.5, 0, 0.5], ["O", "4e", 0.1478, 0.2224, 0.4521], ["O", "4e", 0.2339, 0.7001, 0.456], ["O", "4e", 0.3262, 0.0226, 0.2371]], "relaxed_in": "r²SCAN+U (U = 1.7 eV on Mn)", "starting_structure": "a calculated one from the Alexandria database"}, "ground_state": {"method": "r²SCAN+U", "program": "dft", "energy_above_hull_meV_per_atom": 77, "magnetic_order": "ferromagnetic"}, "notes_on_the_results": {"notes": ["At Ca, Mn, O1, O2 and O3, a coarser mesh of k-points may change the gradient by up to a quarter, or by 0.04 × 10²¹ V/m² where it is small.", "Where the asymmetry is near 1, Vzz's sign and axis say little.", "The remaining notes are on the crystal's structure and ground state.", "The electrons with a U may settle in several states, and this is the lowest that a search found in this cell.", "The crystal comes out as a metal with its U, which suits insulators: a U favours moments, and an order of charges or orbitals that would open a gap can be missed."]}, "run_times": {"this_property": ["r²SCAN+U single point with electric field gradients, 2 runs (20 atoms, spin-polarised): 58 s (392 k-points) and 2.0 min (840 k-points) on 16 vCPUs (AMD EPYC)."]}}